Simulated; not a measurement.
{"formula": "ZnSiN2", "space_group": "Pna2_1", "property": "point defect", "of": {"defect": "Al on Zn's site"}, "method": {"name": "r²SCAN supercell at one k-point, searched from several starting structures in PBEsol, corrected for its size, and set against HSE06's band edges, with the energies of the states that are stable or nearly so from a larger supercell of 160 atoms", "program": "VASP 6.6.1, with our DFT code for the band edges and the permittivity, and pydefect 0.10.1 for the correction", "known_error": "Twenty donors' levels were 0.15 eV from measured ones on average, but the seven deeper than 0.1 eV were 0.4 off and the worst 1.4; formation energies were 0.5 eV off for Schottky and Frenkel pairs, nearly all in halides, and a like calculation of neutral oxygen vacancies was 0.8 eV off; those tests had no larger supercell."}, "notes": ["Charges from +1 to −1 were calculated, in a supercell of 64 atoms whose images lie 9.6 Å apart. There, at one mean-value k-point, away from Γ, VASP relaxed 15 defect structures with PBEsol, and then, with r²SCAN, the best at each charge that the defect held. A relaxation stops, often at its first step in the second functional, once it is predicted to gain under 4 meV more in the first or 8 meV in the second, and that gain is counted. One that runs out of steps may have up to 50 meV left. The size correction (after Kumagai and Oba) uses a static permittivity of 9.0 to 9.8 by axis.", "The remaining notes are on the crystal's structure and ground state.", "The gap in r²SCAN is typically 20 to 30% too narrow, by our tests."], "caution": "Some of these results are doubtful; see the notes after them.", "values": {"host_band_gap_eV": 4.85, "stable_charges": [1, 0], "transition_levels": [{"charges": "+1/0", "above_valence_band_eV": 4.8, "below_conduction_band_eV": 0.05, "kind": "shallow donor"}], "formation_energy_with_fermi_level_at_valence_band_top_eV": {"+1": -2.49, "0": 2.31}, "formation_energy_with_fermi_level_in_mid_gap_eV": -0.06, "growth_for_these_energies": {"favours_the_defect": "most", "chemical_potentials_from_elements_at_0_K_eV": {"Al": -1.95, "Zn": 0.0}, "in_equilibrium_with": ["elemental Zn", "solid Si₃N₄ from the Materials Project", "solid AlN from the Materials Project"]}}, "structure": {"cell": {"a": 5.235, "b": 6.254, "c": 5.022}, "sites": [["Zn", "4a", 0.0836, 0.1245, 0], ["Si", "4a", 0.0727, 0.6251, 0.001], ["N", "4a", 0.0555, 0.5988, 0.3469], ["N", "4a", 0.1077, 0.1519, 0.4055]], "relaxed_in": "r²SCAN", "starting_structure": "a calculated one from the Materials Project"}, "ground_state": {"method": "r²SCAN", "program": "our DFT code", "energy_above_hull_meV_per_atom": 0, "magnetic_order": "none"}, "notes_on_the_results": {"notes": ["Aligned by the mean electrostatic potential, HSE06's valence-band top lies 0.70 eV below r²SCAN's, and its conduction-band bottom 0.24 eV above r²SCAN's, whose gap is 3.91 eV with the supercell's settings. Unless it is said below, a deep level stays put while those edges move, so its depth changes by that edge's shift.", "With r²SCAN, VASP also relaxed the states that are stable or nearly so in a larger supercell, of 160 atoms whose images lie 12.5 Å apart, and corrected them likewise. That changed their energies by −0.01 eV at +1. The results include those changes, while the structures and any other state's energy are the first cell's. Counting from the valence-band top, the first cell alone gave (+1/0) shallow, about 0.054 eV from the conduction-band bottom by a hydrogen-like model.", "The level (+1/0) is shallow: no deeper state of its electron was found by a search that began in PBEsol, and a hydrogen-like model with a calculated band mass of 0.35 free-electron masses binds it by roughly 0.054 eV.", "At a charge of +1, it has 4 N at 1.93 to 1.95 Å, where Zn had 4 N at 2.04 Å.", "With the Fermi level at the valence-band top, the formation energy is 8.02 eV at a charge of −1. By these runs that charge is never stable, and in a larger cell the defect may not keep it.", "N₂ is taken as no richer than at 1000 K and 1 bar, and all else is at 0 K. With the Fermi level less than 2.49 eV above the valence-band top its energy is below zero, so it would form until it had pushed the Fermi level back.", "Only the nearest neighbours are listed, so longer bonds may be left out. HSE06 often makes so wide a gap too narrow, by a few tenths of an eV or, in the widest, by over 2 eV, so levels may lie further from one edge or both than is given, and one just inside the true gap may be missed. The edges' error also passes into the formation energies of charged states, and of those with a shallow or localised carrier."]}, "run_times": {"this_property": ["Our DFT code, r²SCAN single point (16 atoms, 72 k-points): 8 s on 4 vCPUs (Intel Xeon 6975P-C).", "Our DFT code, HSE06 single point with band energies (16 atoms, 36 k-points, bands at 8 k-points): 66 s on 16 vCPUs (AMD EPYC).", "Our DFT code, r²SCAN single point with band energies (16 atoms, 108 k-points, bands at 4 k-points): 10 s on 4 vCPUs (AMD EPYC).", "Our DFT code, r²SCAN DFPT Γ-point phonons, permittivity and Born charges with their ground state (16 atoms, 72 k-points, further k-points of its own for the field's response): 4 s on one H100 GPU.", "pydefect, finite-size charge corrections, 18 runs: 2 to 4 s each on 4 vCPUs (Intel Xeon), summing to 42 s.", "Its runs, timed or not, include those on the perfect crystal, and any on an element, but not those behind its hull of competing phases."]}}